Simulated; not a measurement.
{"formula": "Pt3In", "space_group": "Pm-3m", "property": "lattice thermal conductivity", "of": {"temperature_K": 600}, "method": {"name": "the phonons' Boltzmann equation with three-phonon, four-phonon and isotope scattering but none by electrons, and wave-like tunnelling between branches, on forces from r²SCAN", "program": "The DFT code, phono3py 4.13 and FourPhonon 1.3, with our own scripts for the force constants", "known_error": "In our test on six metals, against the lattice's part in published calculations that have the electrons' scattering, three came within 15% and three were about 2 to 4 times too high, and four carbides and nitrides that we checked for their high values were 4 to 9 times too high."}, "notes": ["The conductivity is a mean over directions, for the perfect lattice as it is at 0 K, whether or not that survives to this temperature.", "The force constants were fitted to the forces in 72 randomly displaced supercells, without the long-range forces of Born charges, which need a gap.", "In r²SCAN the crystal has no gap, or one of under 0.1 eV. Heat that electrons carry, which is most of a good metal's, is left out, and so is their scattering of phonons. In our test, InAs, InSb and black phosphorus, whose calculated gaps are under 0.1 eV, came within 13% of their measured conductivities. Cu, TiC and θ-TaN came within 15% of the lattice's part in published calculations that have that scattering, but W was 4 times as high. Al was about 2 to 3.5 times as high as published even without it.", "The strongest bonds set the cubic forces' share, which says little of a loosely held atom.", "The carriers' medians are weighted by the heat that each mode carries, and that of the free path needn't be the product of the other two. These medians follow whichever modes still carry the heat, so more scattering can raise them.", "Branches are counted from the lowest at each wavevector.", "The phonons' mesh has 3,375 wavevectors, and a listed mode's share of the heat is that of all its equivalent wavevectors together. The modes nearest Γ also stand for the longer waves that the mesh misses, so their shares, and those of the lowest frequencies, depend on the mesh. The four-phonon rates are sampled at random, so the lifetime and share of a mode that is scattered mostly that way can be far off.", "Tunnelling between branches is in the conductivity, and is left out of the shares of the heat and of the medians. Tunnelling isn't calculated again for any figure in grains, with one isotope or without four-phonon scattering.", "The grains' walls are taken to scatter every phonon.", "The heat capacity and the diffusivity too are the vibrations' alone.", "The supercells' electrons are smeared by 0.2 eV, which weakens any anomaly that comes from the Fermi surface.", "Wavevectors q are in the reciprocal axes of the conventional cell.", "The values leave out spin–orbit coupling."], "caution": "Some of these results are doubtful; see the notes after them.", "structure": {"cell": {"a": 4.014}, "sites": [["Pt", "3c", 0, 0.5, 0.5], ["In", "1a", 0, 0, 0]], "relaxed_in": "r²SCAN", "starting_structure": "a measured one from the Crystallography Open Database"}, "values": {"conductivity_W_per_m_K": 1.9, "isotopically_pure_conductivity_W_per_m_K": 1.9, "conductivity_in_100_nm_grains_W_per_m_K": 1.6, "lattice_thermal_diffusivity_mm2_per_s": 0.75, "isochoric_heat_capacity_MJ_per_m3_K": 2.54, "heat_carriers": {"median_free_path_nm": 5.7, "median_speed_km_per_s": 1.7, "median_lifetime_ps": 3.2, "percent_of_heat_capacity_that_carries_half_the_heat": 2.3}, "frequency_below_which_heat_is_carried_cm-1": {"50%": 54, "90%": 120}, "percent_of_heat_by_frequency_cm-1": {"0 to 20": 7, "20 to 40": 27, "40 to 60": 21, "60 to 80": 15, "80 to 100": 10, "100 to 120": 10, "120 to 140": 7, "over 140": 4}, "percent_of_heat_by_branch": {"1": 21, "2": 18, "3": 33, "4": 3, "5": 2, "6": 5, "7 to 12": 18}, "modes_that_carry_the_most_heat": [{"branch": 3, "at": "q = (1/15, 0, 0)", "equivalent_wavevectors": 6, "frequency_cm-1": 22, "speed_km_per_s": 3.9, "lifetime_ps": 38, "percent_of_heat": 6.9}, {"branch": 3, "at": "q = (1/15, 1/15, 0)", "equivalent_wavevectors": 12, "frequency_cm-1": 32, "speed_km_per_s": 4.0, "lifetime_ps": 19, "percent_of_heat": 6.3}, {"branch": 3, "at": "q = (2/15, 1/15, 0)", "equivalent_wavevectors": 24, "frequency_cm-1": 49, "speed_km_per_s": 3.6, "lifetime_ps": 8.6, "percent_of_heat": 3.7}, {"branch": 3, "at": "q = (2/15, 1/15, 1/15)", "equivalent_wavevectors": 24, "frequency_cm-1": 54, "speed_km_per_s": 3.6, "lifetime_ps": 5.3, "percent_of_heat": 2.2}, {"branch": 3, "at": "q = (1/15, 1/15, 1/15)", "equivalent_wavevectors": 8, "frequency_cm-1": 40, "speed_km_per_s": 3.9, "lifetime_ps": 11, "percent_of_heat": 2.1}, {"branch": 1, "at": "q = (1/15, 1/15, 0)", "equivalent_wavevectors": 12, "frequency_cm-1": 13, "speed_km_per_s": 1.6, "lifetime_ps": 32, "percent_of_heat": 1.7}, {"branch": 3, "at": "q = (2/15, 0, 0)", "equivalent_wavevectors": 6, "frequency_cm-1": 42, "speed_km_per_s": 3.6, "lifetime_ps": 15, "percent_of_heat": 1.7}, {"branch": 2, "at": "q = (1/15, 1/15, 0)", "equivalent_wavevectors": 12, "frequency_cm-1": 17, "speed_km_per_s": 2.1, "lifetime_ps": 16, "percent_of_heat": 1.4}], "heat_capacity_weighted_anharmonic_linewidth_percent_of_frequency": 6.2, "cubic_forces_at_classical_thermal_displacements_percent_of_harmonic": 24, "four_phonon_percent_of_heat_carrying_phonons_scattering": 15, "tunnelling_percent_of_conductivity": 9}, "ground_state": {"method": "r²SCAN", "program": "dft", "energy_above_hull_meV_per_atom": 0, "magnetic_order": "none"}, "notes_on_the_results": {"notes": ["The conductivity would be 18% higher without four-phonon scattering, and 1% lower in the relaxation-time approximation.", "Our own correction for the longest sound waves, which phono3py's mesh samples poorly, gives 8% of the conductivity.", "At 600 K its phonons are strongly damped. Heat then also shifts their frequencies, which is left out, and can change the value by a third or more.", "A separate calculation of its harmonic spectrum, by frozen waves, found no imaginary mode at its own wavevectors.", "The remaining notes are on the crystal's structure and ground state.", "Learned potentials relaxed some other structures of this formula and put them higher, and DFT didn't calculate them, so one may still be lower."]}, "run_times": {"this_property": ["Drawing of randomly displaced supercells: 1 s on 4 vCPUs (AMD EPYC).", "r²SCAN single point, 74 runs: from 8 s (16 atoms, 75 k-points) to 1.8 min (32 atoms, 80 k-points) on 16 vCPUs, summing to 31 min.", "r²SCAN single point, 2 runs (16 atoms, 4×4×4 k-mesh): 29 to 32 s each on 4 vCPUs (AMD EPYC).", "phono3py and FourPhonon, phonon Boltzmann transport with three-phonon scattering and randomly sampled four-phonon processes, after a fit of force constants to given forces (4 atoms, 3,375 three-phonon q-points): 98 s on 16 vCPUs (AMD EPYC).", "Together these used 8.7 vCPU-hours."]}}